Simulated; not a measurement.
{"formula": "Ca3Al2Si3O12", "space_group": "Ia-3d", "property": "sound speeds, the Debye temperature, and rough estimates of the thermal conductivity", "method": {"name": "Christoffel's equation for sound, starting from the crystal as relaxed in PBE+D3", "program": "dft", "run_in": "PBE+D3", "by_quantity": ["Debye temperature, longitudinal speed of sound, transverse speed of sound: PBE+D3, from the elastic constants"], "in_general": "The elastic constants, from strained cells in the ground state's own method, give the speeds and the Debye temperature. Cahill's model gives the conductivity of a glass, and Slack's formula a rough one for the crystal, with no scattering calculated and the anharmonicity guessed from Poisson's ratio. In our test on 51 measured crystals, with r²SCAN's elastic constants, Slack's was typically off by a factor of 2.6, either way. The ground state's own program gives the stresses. Our own scripts fit the elastic constants to them, and apply the published formulas."}, "structure": {"cell": {"a": 11.872}, "sites": [["Ca", "24c", 0.125, 0, 0.25], ["Al", "16a", 0, 0, 0], ["Si", "24d", 0.375, 0, 0.25], ["O", "96h", 0.0379, 0.0458, 0.6512]], "relaxed_in": "PBE+D3", "starting_structure": "a measured one from the Crystallography Open Database"}, "values": {"longitudinal_sound_speed_of_a_polycrystal_in_km/s": 9.09, "shear_sound_speed_of_a_polycrystal_in_km/s": 5.33, "Debye_mean_of_the_sound_speeds_in_km/s": 5.91, "highest_sound_speed_in_any_direction_in_km/s": 9.23, "lowest_sound_speed_in_any_direction_in_km/s": 5.21, "acoustic_impedance_of_a_polycrystal_in_MRayl": 32.5, "Debye_temperature_from_the_elastic_constants_in_K": 804, "least_lattice_thermal_conductivity_at_300_K_by_Cahill's_model_in_W/(m_K)": 1.58, "lattice_thermal_conductivity_at_300_K_by_Slack's_formula_in_W/(m_K)": 7.1}, "notes_on_the_results": {"notes": ["Sound, from the elastic constants by the DFT code's PBE+D3: in a polycrystal 9.09 km/s lengthwise and 5.33 in shear, from a bulk modulus of 160 GPa, a shear modulus of 102 GPa and a density of 3.58 g/cm³. Its acoustic impedance is 32.5 MRayl.", "The three waves' speeds in km/s are 9.23, 5.21 and 5.21 along a. Over all directions they range from 5.21 to 9.23.", "Debye temperature: 804 K, from a mean speed of 5.91 km/s, which is over the single crystal's directions and weights the slowest waves most.", "Cahill's model gives 1.58 W/(m K) at 300 K for the conductivity that its lattice would have as a glass, which is roughly the least that it could have.", "Slack's formula gives 7.1 W/(m K) at 300 K, for 80 atoms in the primitive cell and a Grüneisen parameter of 1.45, which is only guessed from Poisson's ratio, 0.24. No scattering of phonons was calculated."]}, "run_times": {"this_calculation": ["PBE+D3 relaxation in a fixed cell for the elastic constants, 2 runs (80 atoms, 3×3×3 k-mesh): 20 s (4 steps) and 44 s (5 steps) on 16 vCPUs (AMD EPYC)."]}}